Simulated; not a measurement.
{"formula": "CrFeRu2", "space_group": "P4/mmm", "property": "electric field gradients and quadrupole couplings", "method": {"name": "r²SCAN", "program": "dft", "known_error": "In our tests on 74 crystals, none a known magnet or with a U, 83 quadrupole couplings lay typically 10% from the measured ones, but small ones can be far off, and in four salts with nearly degenerate d orbitals Fe's Mössbauer splittings were mostly 1.6 to 3 times too large."}, "notes": ["The gradients are for atoms at rest. Vzz is the tensor's principal value of largest size. A coupling is the size of eQVzz/h, for the isotope's tabulated quadrupole moment Q (Stone, IAEA, INDC(NDS)-0833, 2021).", "The gradients are those of the magnetic state, whose order, uneven filling of the orbitals or slight distortion can give a site a gradient or an asymmetry that the structure's symmetry forbids. Where it makes a site's atoms differ, the largest is given. An NQR line leaves out the hyperfine field of that order, which would split it.", "The remaining notes are on the crystal's structure and ground state.", "r²SCAN puts the magnetic metals Cr, Fe and Co too low in energy beside many of their compounds, so one that has been made can seem unstable, most of all where that element is among its competing phases.", "r²SCAN can give a metal moments that are too large, or that the real one lacks, and can choose the wrong order."], "caution": "Some of these results are doubtful; see the notes after them.", "values": {"sites": {"Cr": {"Vzz_1e21_V_per_m2": -0.43, "asymmetry": 0.0, "Vzz_axis": "along c", "isotope": "53Cr", "quadrupole_coupling_size_MHz": 1.56, "highest_NQR_line_MHz": 0.778}, "Fe": {"Vzz_1e21_V_per_m2": -1.61, "asymmetry": 0.0}, "Ru": {"Vzz_1e21_V_per_m2": -1.78, "asymmetry": 0.48, "isotope": "101Ru", "quadrupole_coupling_size_MHz": 19.8, "highest_NQR_line_MHz": 5.7}}}, "structure": {"cell": {"a": 3.783, "c": 3.64}, "sites": [["Cr", "1a", 0, 0, 0], ["Fe", "1c", 0.5, 0.5, 0], ["Ru", "2e", 0, 0.5, 0.5]], "relaxed_in": "r²SCAN", "starting_structure": "a calculated one from the Alexandria database"}, "ground_state": {"method": "r²SCAN", "program": "dft", "energy_above_hull_meV_per_atom": 99, "magnetic_order": "ferrimagnetic"}, "notes_on_the_results": {"notes": ["By Löwdin's projections, Cr's d orbitals hold 5.00 electrons, and dxy + dx²−y² − (dxz + dyz)/2 − dz² is +0.01, with z along the axis of Vzz. These counts move charge from anions to cations, so they compare only between sites with like neighbours, and to about 0.03 electron. A positive imbalance makes Vzz more positive, but uneven p orbitals, which aren't counted, often outweigh it.", "At Fe and Ru, a coarser mesh of k-points may change the gradient by up to a quarter, or by 0.04 × 10²¹ V/m² where it is small."]}, "run_times": {"this_property": ["r²SCAN single point with electric field gradients, 2 runs (4 atoms, spin-polarised): 69 s (7,200 k-points) and 2.0 min (18,522 k-points) on 16 vCPUs (Intel Xeon).", "r²SCAN single point (4 atoms, 3,888 k-points, spin-polarised): 44 s on 4 vCPUs (AMD EPYC).", "Together these used 53 vCPU-minutes."]}}